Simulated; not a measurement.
{"formula": "Na3LiBe2F8", "space_group": "P2_1/c", "property": "refractive index and optical absorption", "method": {"name": "r²SCAN by independent particles, moved to HSE06's gap, without excitons, local fields, phonons or spin–orbit coupling", "program": "dft", "known_error": "In our tests on 54 crystals with direct gaps over 1.2 eV, it missed the refractive index measured below the gap by 3% on average, while Abbe numbers were about a quarter too high, and absorption near the edge was often only half the measured."}, "notes": ["The onsets rest on HSE06's gap, which is too narrow in such halides, and leave out excitons, which lower a real edge and so take back part of that error. In our tests on five, that gap lay from 1.5 eV under the measured edge of absorption to 0.3 above it.", "The remaining notes are on the crystal's structure and ground state.", "The gap of a halide in r²SCAN is typically 25 to 35% too narrow, by our tests."], "values": {"refractive_index_at_long_wavelengths": 1.33, "electronic_permittivity": 1.78, "refractive_index_at_589_nm": 1.34, "birefringence_at_long_wavelengths": 0.002, "birefringence_at_589_nm": 0.002, "abbe_number": 130, "onset_of_direct_absorption_at_1_per_μm_eV": 9.84, "onset_above_band_gap_eV": 0.27, "onset_of_direct_absorption_at_10_per_μm_eV": 10.28, "direct_absorption_at_589_nm_per_μm": 0, "efficiency_of_an_ideal_solar_cell_0.5_μm_thick_by_direct_absorption_percent": 0.0}, "structure": {"cell": {"a": 6.485, "b": 9.477, "c": 9.914, "beta": 93.74}, "sites": [["Na", "4e", 0.15, 0.1143, 0.4209], ["Na", "4e", 0.139, 0.7233, 0.3607], ["Na", "4e", 0.3323, 0.0646, 0.1102], ["Li", "4e", 0.449, 0.1283, 0.6964], ["Be", "4e", 0.1237, 0.0801, 0.8425], ["Be", "4e", 0.3963, 0.6651, 0.0878], ["F", "4e", 0.0409, 0.0197, 0.2214], ["F", "4e", 0.0581, 0.1597, 0.9675], ["F", "4e", 0.1835, 0.1911, 0.7339], ["F", "4e", 0.1937, 0.5979, 0.0268], ["F", "4e", 0.3192, -0.0077, 0.8866], ["F", "4e", 0.352, 0.7144, 0.688], ["F", "4e", 0.4627, 0.0537, 0.3376], ["F", "4e", 0.4819, 0.2227, 0.532]], "relaxed_in": "r²SCAN", "starting_structure": "a calculated one from the Materials Project"}, "ground_state": {"method": "r²SCAN", "program": "dft", "energy_above_hull_meV_per_atom": 0, "magnetic_order": "none"}, "notes_on_the_results": {"notes": ["Every transition is moved up by 1.41 eV, which makes the least direct gap 9.59 eV, as in HSE06. That is also its band gap, to within 0.02 eV.", "The transition across r²SCAN's least direct gap, at Γ, is weak: its Kane energy 2|p|²/m is 0.32 eV, as a mean over polarisations. That is summed over the 3 transitions within about 0.03 eV of the lowest. The first transition at that point whose mean Kane energy is 1 eV or more lies 0.27 eV higher.", "Some polarisation reaches 1 per μm at 9.77 eV, and at 9.91 eV all of them do, a spread of 0.14 eV. The first polarisation lies along a and the last at 33° from c, 59° apart."]}, "run_times": {"this_property": ["HSE06 single point with band energies (56 atoms, 12 k-points, bands at 8 k-points): 66 s on 16 vCPUs (AMD EPYC).", "r²SCAN single point with independent-particle optics (56 atoms, 36 k-points, 350 bands, k·p interpolation between the k-points): 74 s on 16 vCPUs (AMD EPYC).", "r²SCAN single point with independent-particle optics (56 atoms, 36 k-points, 1 k-point for the optics, 117 empty bands): 29 s on 16 vCPUs (AMD EPYC).", "Together these used 45 vCPU-minutes."]}}